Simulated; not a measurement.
{"formula": "KTl2OsBr8", "space_group": "P2/m", "property": "altermagnetism and spin splitting", "method": {"name": "r²SCAN+rVV10", "program": "dft", "known_error": "Its classing of a given order agreed with a second analysis for all 137 antiferromagnets in our tests, so it is as sure as the calculated order and structure."}, "notes": ["The values leave out spin–orbit coupling.", "The remaining notes are on the crystal's structure and ground state.", "Without a U, the gap in r²SCAN+rVV10 of a compound with moments on an open d shell can be several times too narrow.", "The magnetic orders were compared without spin–orbit coupling, which is strong on Os, and can change which is lowest.", "r²SCAN+rVV10 can choose the wrong magnetic order, or give one to a crystal that really has none."], "caution": "The crystal's structure or ground state is in some doubt; see the notes after the results.", "values": {"is_altermagnet": false, "largest_spin_moment_within_a_sphere_μB": 1.32}, "structure": {"cell": {"a": 6.122, "b": 9.259, "c": 7.519, "beta": 112.85}, "sites": [["K", "1a", 0, 0, 0], ["Tl", "2k", 0, 0.2408, 0.5], ["Os", "1b", 0, 0.5, 0], ["Br", "2m", 0.3213, 0, 0.7258], ["Br", "2n", 0.2356, 0.5, 0.7998], ["Br", "4o", 0.2608, 0.3105, 0.2109]], "relaxed_in": "r²SCAN+rVV10", "starting_structure": "a calculated one from the Alexandria database"}, "ground_state": {"method": "r²SCAN+rVV10", "program": "dft", "energy_above_hull_meV_per_atom": 76, "magnetic_order": "antiferromagnetic"}, "notes_on_the_results": {"notes": ["In the calculated order, spins are opposed in all of the Os–Os pairs at 6.12 Å and in all at 7.52 Å. The real crystal's pattern can be another.", "It isn't an altermagnet, since a translation takes one spin's atoms to the other's, which makes the two spins' bands the same at every k-point. None of the orders that were searched is one.", "The remaining notes are on the crystal's structure and ground state.", "The crystal's strongest bonds, judged by their lengths, formed layers before its relaxation, and now form a three-dimensional network."]}}